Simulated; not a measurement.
{"material": "amorphous Si₀.₆Al₀.₄O₀.₄N₀.₉₃ on 4H-SiC", "family": "amorphous insulators on GaN and silicon carbide", "design": {"channel": "4H-SiC", "host": "Si", "guest": "Al", "share": 0.4, "nitrogen": 0.7}, "what": "one periodic stack of amorphous Si₀.₆Al₀.₄O₀.₄N₀.₉₃ and 4H-SiC(0001), with two interfaces", "formula": "Al22C120H24N58O24Si153", "method": "Quenched from the melt with the learned potential PET-MAD, and partly relaxed in r²SCAN with the channel's inner planes held. The barriers use this stack's line-up, HSE06 edges for the channel, and dielectric-dependent PBE0 edges for the vibrating glass. The channel is two mirrored halves, whose backs are capped with hydrogen and face each other across a gap.", "check_against_measurements": {"summary": "Barriers for holes were compared with 18 photoemission values from three groups, mostly of simple oxides on GaN. A change of insulator within one group's values was 0.63 eV off, against 1.03 eV for predicting no change, but among the metal oxides alone it was hardly better than predicting no change. Barriers for electrons failed the same check (1.6 eV off, no better than no change), and oxynitrides, the interface's own dipole and the other properties are unchecked.", "properties": {"barrier for holes": {"bar": "missed, with an error in a change of 0.63 eV, where 0.5 was allowed and predicting no change gives 1.03", "least_change_taken_as_resolved": "0.65 eV"}}, "failed": {"barrier for electrons": "an error in a change of 1.63 eV, against a bar of 0.50 and 1.60 for predicting no change"}}, "known_limit": "Against 12 measured cases on GaN and SiC, ten of this method's conduction edges were within about 0.8 eV, as often high as low. MgO's was about 3 eV too low, and that of an oxide of Al and Ti 1.5 eV too high. So a change in the barrier for electrons between insulators was no better than predicting none.", "caveats": ["By our own rule, a cell is partly crystallised if its cations' strongest Bragg peak is over half a perfect crystal's. Glassy ones have 0.15 to 0.4 of it, and some lie between.", "The hybrid's gaps of these glasses can miss those of real films by about 2 eV either way. Silica's is 9.9 eV against a measured 8.9 (Afanas'ev and Stesmans, 2000), and MgO's barriers on GaN are 2.3 eV for holes and 0.1 for electrons, against a measured 1.2 and 2.8 (Supardan and colleagues, 2019)."], "quench_ps": 13.8, "partly_crystallised": false, "strongest_bragg_peak_of_the_cations": 0.259, "barriers_ev": {"electrons": 1.606, "holes": 0.305}, "r2scan_gap_at_one_k_point_ev": 1.09, "largest_force_left_ev_angstrom": 0.076, "structure_from_learned_potential": {"lattice_angstrom": [[9.228, 5.328, 0.0], [-9.228, 5.328, 0.0], [0.0, 0.0, 45.908]], "sites_fractional": [["Si", 0.0091, 0.5141, 0.5972], ["Si", 0.1642, 0.8392, 0.5962], ["Si", 0.0103, 0.0094, 0.5967], ["Si", 0.1669, 0.3355, 0.5988], ["Si", 0.3338, 0.6725, 0.5937], ["Si", 0.3412, 0.179, 0.5959], ["Si", 0.5024, 0.508, 0.5946], ["Si", 0.668, 0.8418, 0.5973], ["Si", 0.4999, 0.0053, 0.5975], ["Si", 0.6773, 0.3478, 0.5975], ["Si", 0.8333, 0.6802, 0.5959], ["Si", 0.8375, 0.1864, 0.5995], ["C", 0.1686, 0.6759, 0.5817], ["C", 0.3348, 0.0074, 0.5841], ["C", 0.1722, 0.1747, 0.583], ["C", 0.3316, 0.501, 0.5828], ["C", 0.5038, 0.842, 0.5826], ["C", 0.5094, 0.3428, 0.5829], ["C", 0.6656, 0.6756, 0.5817], ["C", 0.839, 0.0127, 0.5861], ["C", 0.668, 0.1752, 0.5845], ["C", 0.8398, 0.5115, 0.5837], ["C", 0.0016, 0.842, 0.5822], ["C", 0.0049, 0.3428, 0.5846], ["Si", 0.1661, 0.6677, 0.5414], ["Si", 0.3335, 0.001, 0.5423], ["Si", 0.1672, 0.1678, 0.5419], ["Si", 0.3323, 0.4991, 0.5418], ["Si", 0.5012, 0.835, 0.5418], ["Si", 0.5023, 0.3348, 0.5417], ["Si", 0.6661, 0.6683, 0.5414], ["Si", 0.8343, 0.0026, 0.5431], ["Si", 0.667, 0.1682, 0.5426], ["Si", 0.8343, 0.5017, 0.5422], ["Si", 0.0002, 0.8347, 0.5416], ["Si", 0.0011, 0.3347, 0.5427], ["C", 0.1667, 0.5, 0.5285], ["C", 0.3333, 0.8333, 0.5285], ["C", 0.1667, 1.0, 0.5285], ["C", 0.3333, 0.3333, 0.5285], ["C", 0.5, 0.6667, 0.5285], ["C", 0.5, 0.1667, 0.5285], ["C", 0.6667, 0.5, 0.5285], ["C", 0.8333, 0.8333, 0.5285], ["C", 0.6667, 1.0, 0.5285], ["C", 0.8333, 0.3333, 0.5285], ["C", 0.0, 0.6667, 0.5285], ["C", 0.0, 0.1667, 0.5285], ["Si", 0.1667, 0.5, 0.4872], ["Si", 0.3333, 0.8333, 0.4872], ["Si", 0.1667, 1.0, 0.4872], ["Si", 0.3333, 0.3333, 0.4872], ["Si", 0.5, 0.6667, 0.4872], ["Si", 0.5, 0.1667, 0.4872], ["Si", 0.6667, 0.5, 0.4872], ["Si", 0.8333, 0.8333, 0.4872], ["Si", 0.6667, 1.0, 0.4872], ["Si", 0.8333, 0.3333, 0.4872], ["Si", 0.0, 0.6667, 0.4872], ["Si", 0.0, 0.1667, 0.4872], ["C", 0.1667, 0.6667, 0.4735], ["C", 0.3333, 0.0, 0.4735], ["C", 0.1667, 0.1667, 0.4735], ["C", 0.3333, 0.5, 0.4735], ["C", 0.5, 0.8333, 0.4735], ["C", 0.5, 0.3333, 0.4735], ["C", 0.6667, 0.6667, 0.4735], ["C", 0.8333, 0.0, 0.4735], ["C", 0.6667, 0.1667, 0.4735], ["C", 0.8333, 0.5, 0.4735], ["C", 0.0, 0.8333, 0.4735], ["C", 0.0, 0.3333, 0.4735], ["Si", 0.1667, 0.6667, 0.4324], ["Si", 0.3333, 0.0, 0.4324], ["Si", 0.1667, 0.1667, 0.4324], ["Si", 0.3333, 0.5, 0.4324], ["Si", 0.5, 0.8333, 0.4324], ["Si", 0.5, 0.3333, 0.4324], ["Si", 0.6667, 0.6667, 0.4324], ["Si", 0.8333, 0.0, 0.4324], ["Si", 0.6667, 0.1667, 0.4324], ["Si", 0.8333, 0.5, 0.4324], ["Si", 0.0, 0.8333, 0.4324], ["Si", 0.0, 0.3333, 0.4324], ["C", 1.0, 0.5, 0.4188], ["C", 0.1667, 0.8333, 0.4188], ["C", 0.0, 0.0, 0.4188], ["C", 0.1667, 0.3333, 0.4188], ["C", 0.3333, 0.6667, 0.4188], ["C", 0.3333, 0.1667, 0.4188], ["C", 0.5, 0.5, 0.4188], ["C", 0.6667, 0.8333, 0.4188], ["C", 0.5, 1.0, 0.4188], ["C", 0.6667, 0.3333, 0.4188], ["C", 0.8333, 0.6667, 0.4188], ["C", 0.8333, 0.1667, 0.4188], ["Si", 1.0, 0.5, 0.3776], ["Si", 0.1667, 0.8333, 0.3776], ["Si", 0.0, 0.0, 0.3776], ["Si", 0.1667, 0.3333, 0.3776], ["Si", 0.3333, 0.6667, 0.3776], ["Si", 0.3333, 0.1667, 0.3776], ["Si", 0.5, 0.5, 0.3776], ["Si", 0.6667, 0.8333, 0.3776], ["Si", 0.5, 1.0, 0.3776], ["Si", 0.6667, 0.3333, 0.3776], ["Si", 0.8333, 0.6667, 0.3776], ["Si", 0.8333, 0.1667, 0.3776], ["C", 0.1667, 0.6667, 0.3638], ["C", 0.3333, 0.0, 0.3638], ["C", 0.1667, 0.1667, 0.3638], ["C", 0.3333, 0.5, 0.3638], ["C", 0.5, 0.8333, 0.3638], ["C", 0.5, 0.3333, 0.3638], ["C", 0.6667, 0.6667, 0.3638], ["C", 0.8333, 0.0, 0.3638], ["C", 0.6667, 0.1667, 0.3638], ["C", 0.8333, 0.5, 0.3638], ["C", 0.0, 0.8333, 0.3638], ["C", 0.0, 0.3333, 0.3638], ["H", 0.1667, 0.6667, 0.3405], ["H", 0.3333, 0.0, 0.3405], ["H", 0.1667, 0.1667, 0.3405], ["H", 0.3333, 0.5, 0.3405], ["H", 0.5, 0.8333, 0.3405], ["H", 0.5, 0.3333, 0.3405], ["H", 0.6667, 0.6667, 0.3405], ["H", 0.8333, 0.0, 0.3405], ["H", 0.6667, 0.1667, 0.3405], ["H", 0.8333, 0.5, 0.3405], ["H", 0.0, 0.8333, 0.3405], ["H", 0.0, 0.3333, 0.3405], ["Si", 0.9981, 0.498, 0.0004], ["Si", 0.1639, 0.832, 0.998], ["Si", 0.0003, 0.9972, 0.0045], ["Si", 0.1666, 0.332, 0.0005], ["Si", 0.3294, 0.6614, 0.9983], ["Si", 0.3343, 0.1663, 0.9997], ["Si", 0.4994, 0.5, 0.9994], ["Si", 0.6745, 0.8333, 0.9991], ["Si", 0.5059, 0.9952, 0.9958], ["Si", 0.657, 0.3289, 0.0], ["Si", 0.833, 0.6659, 0.0023], ["Si", 0.833, 0.1697, 0.998], ["C", 0.1653, 0.6659, 0.0131], ["C", 0.336, 0.9983, 0.0108], ["C", 0.1687, 0.1678, 0.0144], ["C", 0.3316, 0.4983, 0.0132], ["C", 0.5008, 0.8288, 0.0116], ["C", 0.4957, 0.3322, 0.0144], ["C", 0.6654, 0.6651, 0.0143], ["C", 0.8341, 0.0043, 0.0143], ["C", 0.665, 0.1648, 0.0124], ["C", 0.8302, 0.4951, 0.0136], ["C", 0.0009, 0.8304, 0.0158], ["C", 0.0006, 0.3328, 0.0127], ["Si", 0.1666, 0.6669, 0.0544], ["Si", 0.3345, 0.9996, 0.0536], ["Si", 0.1678, 0.1677, 0.0554], ["Si", 0.3331, 0.5, 0.0547], ["Si", 0.5001, 0.8326, 0.0536], ["Si", 0.4992, 0.333, 0.055], ["Si", 0.666, 0.6666, 0.0549], ["Si", 0.8325, 0.001, 0.055], ["Si", 0.6659, 0.1656, 0.054], ["Si", 0.8328, 0.499, 0.0549], ["Si", 0.0006, 0.8324, 0.0558], ["Si", 0.9999, 0.333, 0.0547], ["C", 0.1667, 0.5, 0.0684], ["C", 0.3333, 0.8333, 0.0684], ["C", 0.1667, 1.0, 0.0684], ["C", 0.3333, 0.3333, 0.0684], ["C", 0.5, 0.6667, 0.0684], ["C", 0.5, 0.1667, 0.0684], ["C", 0.6667, 0.5, 0.0684], ["C", 0.8333, 0.8333, 0.0684], ["C", 0.6667, 1.0, 0.0684], ["C", 0.8333, 0.3333, 0.0684], ["C", 0.0, 0.6667, 0.0684], ["C", 0.0, 0.1667, 0.0684], ["Si", 0.1667, 0.5, 0.1097], ["Si", 0.3333, 0.8333, 0.1097], ["Si", 0.1667, 1.0, 0.1097], ["Si", 0.3333, 0.3333, 0.1097], ["Si", 0.5, 0.6667, 0.1097], ["Si", 0.5, 0.1667, 0.1097], ["Si", 0.6667, 0.5, 0.1097], ["Si", 0.8333, 0.8333, 0.1097], ["Si", 0.6667, 1.0, 0.1097], ["Si", 0.8333, 0.3333, 0.1097], ["Si", 0.0, 0.6667, 0.1097], ["Si", 0.0, 0.1667, 0.1097], ["C", 0.1667, 0.6667, 0.1234], ["C", 0.3333, 0.0, 0.1234], ["C", 0.1667, 0.1667, 0.1234], ["C", 0.3333, 0.5, 0.1234], ["C", 0.5, 0.8333, 0.1234], ["C", 0.5, 0.3333, 0.1234], ["C", 0.6667, 0.6667, 0.1234], ["C", 0.8333, 0.0, 0.1234], ["C", 0.6667, 0.1667, 0.1234], ["C", 0.8333, 0.5, 0.1234], ["C", 0.0, 0.8333, 0.1234], ["C", 0.0, 0.3333, 0.1234], ["Si", 0.1667, 0.6667, 0.1645], ["Si", 0.3333, 0.0, 0.1645], ["Si", 0.1667, 0.1667, 0.1645], ["Si", 0.3333, 0.5, 0.1645], ["Si", 0.5, 0.8333, 0.1645], ["Si", 0.5, 0.3333, 0.1645], ["Si", 0.6667, 0.6667, 0.1645], ["Si", 0.8333, 0.0, 0.1645], ["Si", 0.6667, 0.1667, 0.1645], ["Si", 0.8333, 0.5, 0.1645], ["Si", 0.0, 0.8333, 0.1645], ["Si", 0.0, 0.3333, 0.1645], ["C", 1.0, 0.5, 0.1781], ["C", 0.1667, 0.8333, 0.1781], ["C", 0.0, 0.0, 0.1781], ["C", 0.1667, 0.3333, 0.1781], ["C", 0.3333, 0.6667, 0.1781], ["C", 0.3333, 0.1667, 0.1781], ["C", 0.5, 0.5, 0.1781], ["C", 0.6667, 0.8333, 0.1781], ["C", 0.5, 1.0, 0.1781], ["C", 0.6667, 0.3333, 0.1781], ["C", 0.8333, 0.6667, 0.1781], ["C", 0.8333, 0.1667, 0.1781], ["Si", 1.0, 0.5, 0.2194], ["Si", 0.1667, 0.8333, 0.2194], ["Si", 0.0, 0.0, 0.2194], ["Si", 0.1667, 0.3333, 0.2194], ["Si", 0.3333, 0.6667, 0.2194], ["Si", 0.3333, 0.1667, 0.2194], ["Si", 0.5, 0.5, 0.2194], ["Si", 0.6667, 0.8333, 0.2194], ["Si", 0.5, 1.0, 0.2194], ["Si", 0.6667, 0.3333, 0.2194], ["Si", 0.8333, 0.6667, 0.2194], ["Si", 0.8333, 0.1667, 0.2194], ["C", 0.1667, 0.6667, 0.2331], ["C", 0.3333, 0.0, 0.2331], ["C", 0.1667, 0.1667, 0.2331], ["C", 0.3333, 0.5, 0.2331], ["C", 0.5, 0.8333, 0.2331], ["C", 0.5, 0.3333, 0.2331], ["C", 0.6667, 0.6667, 0.2331], ["C", 0.8333, 0.0, 0.2331], ["C", 0.6667, 0.1667, 0.2331], ["C", 0.8333, 0.5, 0.2331], ["C", 0.0, 0.8333, 0.2331], ["C", 0.0, 0.3333, 0.2331], ["H", 0.1667, 0.6667, 0.2564], ["H", 0.3333, 0.0, 0.2564], ["H", 0.1667, 0.1667, 0.2564], ["H", 0.3333, 0.5, 0.2564], ["H", 0.5, 0.8333, 0.2564], ["H", 0.5, 0.3333, 0.2564], ["H", 0.6667, 0.6667, 0.2564], ["H", 0.8333, 0.0, 0.2564], ["H", 0.6667, 0.1667, 0.2564], ["H", 0.8333, 0.5, 0.2564], ["H", 0.0, 0.8333, 0.2564], ["H", 0.0, 0.3333, 0.2564], ["N", 0.0955, 0.2497, 0.8357], ["Si", 0.608, 0.8151, 0.8902], ["N", 0.0147, 0.7495, 0.7808], ["Al", 0.659, 0.0682, 0.8752], ["Si", 0.0856, 0.171, 0.7297], ["O", 0.5309, 0.7168, 0.9176], ["O", 0.5951, 0.0105, 0.8046], ["N", 0.9481, 0.6743, 0.7197], ["N", 0.8385, 0.675, 0.9652], ["N", 0.8207, 0.4194, 0.9169], ["Si", 0.1433, 0.3196, 0.9232], ["Al", 0.4821, 0.6736, 0.6472], ["N", 0.8129, 0.6974, 0.6316], ["O", 0.5903, 0.2589, 0.796], ["Si", 0.032, 0.1487, 0.659], ["Si", 0.6404, 0.8809, 0.803], ["Si", 0.0734, 0.556, 0.8278], ["N", 0.5825, 0.0422, 0.686], ["Si", 0.6138, 0.0133, 0.7208], ["N", 0.7606, 0.9875, 0.9043], ["O", 0.3948, 0.343, 0.6821], ["N", 0.4851, 0.4887, 0.962], ["N", 0.832, 0.1801, 0.9594], ["O", 0.8543, 0.0314, 0.6649], ["Si", 0.5448, 0.6243, 0.8394], ["Si", 0.6682, 0.3558, 0.8941], ["Al", 0.1508, 0.1081, 0.8466], ["N", 0.3141, 0.2104, 0.8695], ["O", 0.7125, 0.3875, 0.636], ["N", 0.668, 0.8399, 0.768], ["Si", 0.8205, 0.7038, 0.7031], ["Si", 0.4976, 0.5196, 0.6996], ["Si", 0.1896, 0.6873, 0.6455], ["O", 0.2829, 0.7763, 0.6753], ["Si", 0.8715, 0.3865, 0.6519], ["Si", 0.9363, 0.9958, 0.9026], ["N", 0.5783, 0.1792, 0.8839], ["Si", 0.4881, 0.3412, 0.9485], ["O", 0.8844, 0.4221, 0.6869], ["N", 0.666, 0.7412, 0.865], ["N", 0.4265, 0.6089, 0.6828], ["Al", 0.3247, 0.8366, 0.8909], ["Si", 0.3459, 0.3447, 0.647], ["O", 0.5048, 0.0068, 0.6334], ["Si", 0.8962, 0.3312, 0.9392], ["N", 0.2837, 0.9766, 0.9011], ["O", 0.2618, 0.2148, 0.7353], ["Si", 0.6475, 0.1552, 0.7836], ["N", 0.4583, 0.5328, 0.7362], ["N", 0.8414, 0.2192, 0.7868], ["N", 0.326, 0.1823, 0.9608], ["N", 0.5018, 0.8828, 0.8779], ["N", 0.1953, 0.5167, 0.8096], ["N", 0.7313, 0.7765, 0.7215], ["O", 0.7214, 0.5137, 0.7703], ["Al", 0.0044, 0.5205, 0.8956], ["N", 0.6354, 0.5558, 0.8217], ["Si", 0.3213, 0.7057, 0.8085], ["N", 0.1518, 0.6882, 0.9113], ["Al", 0.6785, 0.5326, 0.6495], ["Al", 0.3289, 0.6824, 0.7025], ["O", 0.9853, 0.0049, 0.7442], ["Si", 0.8622, 0.8325, 0.952], ["N", 0.8306, 0.2204, 0.6369], ["Al", 0.1204, 0.8558, 0.9229], ["O", 0.1617, 0.9957, 0.8201], ["N", 0.1585, 0.8102, 0.9608], ["N", 0.3059, 0.4337, 0.911], ["Al", 0.8898, 0.1416, 0.8194], ["O", 0.5363, 0.9882, 0.9609], ["Al", 0.6928, 0.9936, 0.9448], ["N", 0.023, 0.5264, 0.6357], ["O", 0.8212, 0.1727, 0.8541], ["N", 0.9896, 0.4962, 0.9609], ["N", 0.3259, 0.6723, 0.63], ["N", 0.0103, 0.3458, 0.9102], ["Si", 0.1642, 0.6616, 0.949], ["N", 0.0225, 0.0004, 0.6354], ["Al", 0.3057, 0.3811, 0.7576], ["N", 0.6675, 0.5547, 0.6882], ["N", 0.5695, 0.083, 0.7499], ["Si", 0.0822, 0.8197, 0.8168], ["Al", 0.2742, 0.1649, 0.6987], ["Si", 0.9812, 0.5333, 0.7159], ["Al", 0.5628, 0.4134, 0.7946], ["Si", 0.1497, 0.1332, 0.9527], ["N", 0.6396, 0.3442, 0.963], ["N", 0.0983, 0.3098, 0.7499], ["N", 0.3577, 0.3746, 0.7944], ["N", 0.0907, 0.142, 0.9182], ["O", 0.1456, 0.571, 0.7107], ["N", 0.0226, 0.4772, 0.8596], ["Si", 0.3767, 0.3813, 0.883], ["Si", 0.8877, 0.5661, 0.7761], ["O", 0.9103, 0.5098, 0.8104], ["N", 0.1697, 0.3069, 0.6381], ["N", 0.8063, 0.9486, 0.818], ["N", 0.1533, 0.8215, 0.6336], ["N", 0.9338, 0.8355, 0.6781], ["Si", 0.8379, 0.8604, 0.6496], ["Al", 0.6892, 0.0384, 0.6551], ["O", 0.785, 0.0518, 0.7259], ["N", 0.0137, 0.9871, 0.9678], ["N", 0.9347, 0.849, 0.9177], ["N", 0.2992, 0.633, 0.9608], ["Al", 0.3935, 0.9104, 0.7524], ["Al", 0.7955, 0.5685, 0.8375], ["Si", 0.8064, 0.9269, 0.7429], ["N", 0.1926, 0.7418, 0.8269], ["N", 0.2601, 0.0216, 0.6761], ["Al", 0.998, 0.3019, 0.866], ["O", 0.9791, 0.0037, 0.8679], ["N", 0.4903, 0.7285, 0.8175], ["O", 0.3355, 0.7762, 0.7774], ["Al", 0.8424, 0.8476, 0.8455], ["N", 0.9395, 0.4658, 0.7515], ["N", 0.4786, 0.8188, 0.7263], ["Al", 0.4037, 0.9755, 0.6688], ["Si", 0.1002, 0.9109, 0.6591], ["Si", 0.9686, 0.3353, 0.7644], ["N", 0.3815, 0.4826, 0.8527], ["Si", 0.5635, 0.7213, 0.7405], ["Al", 0.0755, 0.8195, 0.7452], ["Si", 0.4031, 0.1465, 0.8906], ["O", 0.3584, 0.2122, 0.6312], ["O", 0.1502, 0.2972, 0.962], ["O", 0.7398, 0.4704, 0.869], ["N", 0.5037, 0.3429, 0.9091], ["Al", 0.8086, 0.5072, 0.9514], ["Si", 0.2619, 0.4014, 0.8219], ["N", 0.7173, 0.8523, 0.9624], ["N", 0.4942, 0.5031, 0.633], ["Al", 0.4137, 0.5793, 0.9391], ["N", 0.1012, 0.1708, 0.6926], ["N", 0.9415, 0.7514, 0.8403], ["O", 0.253, 0.9218, 0.7364], ["N", 0.6626, 0.8426, 0.6362]]}, "structure_after_r2scan": {"lattice_angstrom": [[9.228, 5.328, 0.0], [-9.228, 5.328, 0.0], [0.0, 0.0, 45.908]], "sites_fractional": [["Si", 0.0071, 0.5093, 0.5974], ["Si", 0.1628, 0.8348, 0.5965], ["Si", 0.0087, 0.0043, 0.5968], ["Si", 0.165, 0.3307, 0.5991], ["Si", 0.3322, 0.6687, 0.594], ["Si", 0.3395, 0.1748, 0.596], ["Si", 0.5006, 0.5037, 0.5946], ["Si", 0.6661, 0.8373, 0.5976], ["Si", 0.4984, 0.0017, 0.5979], ["Si", 0.6755, 0.3431, 0.5974], ["Si", 0.8316, 0.6755, 0.5961], ["Si", 0.8355, 0.1813, 0.5996], ["C", 0.1671, 0.6718, 0.5818], ["C", 0.3333, 0.0037, 0.5844], ["C", 0.1704, 0.1705, 0.583], ["C", 0.3305, 0.4976, 0.5828], ["C", 0.5022, 0.8386, 0.5828], ["C", 0.5076, 0.339, 0.5829], ["C", 0.6643, 0.6717, 0.5817], ["C", 0.8376, 0.0086, 0.5862], ["C", 0.6664, 0.1711, 0.5845], ["C", 0.8384, 0.5075, 0.5837], ["C", 0.0004, 0.8378, 0.5823], ["C", 0.0033, 0.3388, 0.5846], ["Si", 0.1659, 0.6671, 0.5415], ["Si", 0.3333, 0.0005, 0.5424], ["Si", 0.167, 0.1672, 0.542], ["Si", 0.332, 0.4985, 0.5419], ["Si", 0.501, 0.8345, 0.542], ["Si", 0.5021, 0.3342, 0.5418], ["Si", 0.6657, 0.6677, 0.5415], ["Si", 0.834, 0.0018, 0.5432], ["Si", 0.6665, 0.1675, 0.5426], ["Si", 0.8343, 0.5013, 0.5423], ["Si", 0.0001, 0.834, 0.5417], ["Si", 0.0009, 0.334, 0.5427], ["C", 0.1667, 0.5, 0.5285], ["C", 0.3333, 0.8333, 0.5285], ["C", 0.1667, 1.0, 0.5285], ["C", 0.3333, 0.3333, 0.5285], ["C", 0.5, 0.6667, 0.5285], ["C", 0.5, 0.1667, 0.5285], ["C", 0.6667, 0.5, 0.5285], ["C", 0.8333, 0.8333, 0.5285], ["C", 0.6667, 1.0, 0.5285], ["C", 0.8333, 0.3333, 0.5285], ["C", 0.0, 0.6667, 0.5285], ["C", 0.0, 0.1667, 0.5285], ["Si", 0.1667, 0.5, 0.4872], ["Si", 0.3333, 0.8333, 0.4872], ["Si", 0.1667, 1.0, 0.4872], ["Si", 0.3333, 0.3333, 0.4872], ["Si", 0.5, 0.6667, 0.4872], ["Si", 0.5, 0.1667, 0.4872], ["Si", 0.6667, 0.5, 0.4872], ["Si", 0.8333, 0.8333, 0.4872], ["Si", 0.6667, 1.0, 0.4872], ["Si", 0.8333, 0.3333, 0.4872], ["Si", 0.0, 0.6667, 0.4872], ["Si", 0.0, 0.1667, 0.4872], ["C", 0.1667, 0.6667, 0.4735], ["C", 0.3333, 0.0, 0.4735], ["C", 0.1667, 0.1667, 0.4735], ["C", 0.3333, 0.5, 0.4735], ["C", 0.5, 0.8333, 0.4735], ["C", 0.5, 0.3333, 0.4735], ["C", 0.6667, 0.6667, 0.4735], ["C", 0.8333, 0.0, 0.4735], ["C", 0.6667, 0.1667, 0.4735], ["C", 0.8333, 0.5, 0.4735], ["C", 0.0, 0.8333, 0.4735], ["C", 0.0, 0.3333, 0.4735], ["Si", 0.1667, 0.6667, 0.4324], ["Si", 0.3333, 0.0, 0.4324], ["Si", 0.1667, 0.1667, 0.4324], ["Si", 0.3333, 0.5, 0.4324], ["Si", 0.5, 0.8333, 0.4324], ["Si", 0.5, 0.3333, 0.4324], ["Si", 0.6667, 0.6667, 0.4324], ["Si", 0.8333, 0.0, 0.4324], ["Si", 0.6667, 0.1667, 0.4324], ["Si", 0.8333, 0.5, 0.4324], ["Si", 0.0, 0.8333, 0.4324], ["Si", 0.0, 0.3333, 0.4324], ["C", 1.0, 0.5, 0.4188], ["C", 0.1667, 0.8333, 0.4188], ["C", 0.0, 0.0, 0.4188], ["C", 0.1667, 0.3333, 0.4188], ["C", 0.3333, 0.6667, 0.4188], ["C", 0.3333, 0.1667, 0.4188], ["C", 0.5, 0.5, 0.4188], ["C", 0.6667, 0.8333, 0.4188], ["C", 0.5, 1.0, 0.4188], ["C", 0.6667, 0.3333, 0.4188], ["C", 0.8333, 0.6667, 0.4188], ["C", 0.8333, 0.1667, 0.4188], ["Si", 1.0, 0.5, 0.3776], ["Si", 0.1667, 0.8333, 0.3776], ["Si", 0.0, 0.0, 0.3776], ["Si", 0.1667, 0.3333, 0.3776], ["Si", 0.3333, 0.6667, 0.3776], ["Si", 0.3333, 0.1667, 0.3776], ["Si", 0.5, 0.5, 0.3776], ["Si", 0.6667, 0.8333, 0.3776], ["Si", 0.5, 1.0, 0.3776], ["Si", 0.6667, 0.3333, 0.3776], ["Si", 0.8333, 0.6667, 0.3776], ["Si", 0.8333, 0.1667, 0.3776], ["C", 0.1667, 0.6667, 0.3638], ["C", 0.3333, 0.0, 0.3638], ["C", 0.1667, 0.1667, 0.3638], ["C", 0.3333, 0.5, 0.3638], ["C", 0.5, 0.8333, 0.3638], ["C", 0.5, 0.3333, 0.3638], ["C", 0.6667, 0.6667, 0.3638], ["C", 0.8333, 0.0, 0.3638], ["C", 0.6667, 0.1667, 0.3638], ["C", 0.8333, 0.5, 0.3638], ["C", 0.0, 0.8333, 0.3638], ["C", 0.0, 0.3333, 0.3638], ["H", 0.1667, 0.6667, 0.3405], ["H", 0.3333, 0.0, 0.3405], ["H", 0.1667, 0.1667, 0.3405], ["H", 0.3333, 0.5, 0.3405], ["H", 0.5, 0.8333, 0.3405], ["H", 0.5, 0.3333, 0.3405], ["H", 0.6667, 0.6667, 0.3405], ["H", 0.8333, 0.0, 0.3405], ["H", 0.6667, 0.1667, 0.3405], ["H", 0.8333, 0.5, 0.3405], ["H", 0.0, 0.8333, 0.3405], ["H", 0.0, 0.3333, 0.3405], ["Si", 0.9965, 0.494, 0.0008], ["Si", 0.1622, 0.8272, 0.9981], ["Si", 0.9986, 0.9935, 0.0044], ["Si", 0.1646, 0.3277, 0.0005], ["Si", 0.3274, 0.6572, 0.9984], ["Si", 0.3324, 0.1623, 0.9999], ["Si", 0.4977, 0.4961, 0.9996], ["Si", 0.6733, 0.8296, 0.9993], ["Si", 0.5047, 0.9916, 0.9962], ["Si", 0.6551, 0.3254, 0.0005], ["Si", 0.8313, 0.6622, 0.0026], ["Si", 0.8309, 0.1656, 0.9984], ["C", 0.1639, 0.6621, 0.0133], ["C", 0.3345, 0.9947, 0.0109], ["C", 0.1671, 0.1643, 0.0145], ["C", 0.3301, 0.4945, 0.0133], ["C", 0.4991, 0.8249, 0.0117], ["C", 0.4939, 0.3286, 0.0147], ["C", 0.6639, 0.6615, 0.0145], ["C", 0.8327, 0.001, 0.0144], ["C", 0.6635, 0.1618, 0.0128], ["C", 0.8292, 0.4919, 0.0139], ["C", 0.9995, 0.8271, 0.0159], ["C", 0.9993, 0.3292, 0.0129], ["Si", 0.1663, 0.6662, 0.0545], ["Si", 0.3342, 0.999, 0.0535], ["Si", 0.1675, 0.1671, 0.0554], ["Si", 0.3328, 0.4992, 0.0546], ["Si", 0.4998, 0.8317, 0.0536], ["Si", 0.4986, 0.3323, 0.0551], ["Si", 0.6655, 0.6659, 0.055], ["Si", 0.8324, 0.0006, 0.055], ["Si", 0.6656, 0.1651, 0.0541], ["Si", 0.8325, 0.4985, 0.055], ["Si", 0.0003, 0.8318, 0.0557], ["Si", 0.9998, 0.3324, 0.0547], ["C", 0.1667, 0.5, 0.0684], ["C", 0.3333, 0.8333, 0.0684], ["C", 0.1667, 1.0, 0.0684], ["C", 0.3333, 0.3333, 0.0684], ["C", 0.5, 0.6667, 0.0684], ["C", 0.5, 0.1667, 0.0684], ["C", 0.6667, 0.5, 0.0684], ["C", 0.8333, 0.8333, 0.0684], ["C", 0.6667, 1.0, 0.0684], ["C", 0.8333, 0.3333, 0.0684], ["C", 0.0, 0.6667, 0.0684], ["C", 0.0, 0.1667, 0.0684], ["Si", 0.1667, 0.5, 0.1097], ["Si", 0.3333, 0.8333, 0.1097], ["Si", 0.1667, 1.0, 0.1097], ["Si", 0.3333, 0.3333, 0.1097], ["Si", 0.5, 0.6667, 0.1097], ["Si", 0.5, 0.1667, 0.1097], ["Si", 0.6667, 0.5, 0.1097], ["Si", 0.8333, 0.8333, 0.1097], ["Si", 0.6667, 1.0, 0.1097], ["Si", 0.8333, 0.3333, 0.1097], ["Si", 0.0, 0.6667, 0.1097], ["Si", 0.0, 0.1667, 0.1097], ["C", 0.1667, 0.6667, 0.1234], ["C", 0.3333, 0.0, 0.1234], ["C", 0.1667, 0.1667, 0.1234], ["C", 0.3333, 0.5, 0.1234], ["C", 0.5, 0.8333, 0.1234], ["C", 0.5, 0.3333, 0.1234], ["C", 0.6667, 0.6667, 0.1234], ["C", 0.8333, 0.0, 0.1234], ["C", 0.6667, 0.1667, 0.1234], ["C", 0.8333, 0.5, 0.1234], ["C", 0.0, 0.8333, 0.1234], ["C", 0.0, 0.3333, 0.1234], ["Si", 0.1667, 0.6667, 0.1645], ["Si", 0.3333, 0.0, 0.1645], ["Si", 0.1667, 0.1667, 0.1645], ["Si", 0.3333, 0.5, 0.1645], ["Si", 0.5, 0.8333, 0.1645], ["Si", 0.5, 0.3333, 0.1645], ["Si", 0.6667, 0.6667, 0.1645], ["Si", 0.8333, 0.0, 0.1645], ["Si", 0.6667, 0.1667, 0.1645], ["Si", 0.8333, 0.5, 0.1645], ["Si", 0.0, 0.8333, 0.1645], ["Si", 0.0, 0.3333, 0.1645], ["C", 1.0, 0.5, 0.1781], ["C", 0.1667, 0.8333, 0.1781], ["C", 0.0, 0.0, 0.1781], ["C", 0.1667, 0.3333, 0.1781], ["C", 0.3333, 0.6667, 0.1781], ["C", 0.3333, 0.1667, 0.1781], ["C", 0.5, 0.5, 0.1781], ["C", 0.6667, 0.8333, 0.1781], ["C", 0.5, 1.0, 0.1781], ["C", 0.6667, 0.3333, 0.1781], ["C", 0.8333, 0.6667, 0.1781], ["C", 0.8333, 0.1667, 0.1781], ["Si", 1.0, 0.5, 0.2194], ["Si", 0.1667, 0.8333, 0.2194], ["Si", 0.0, 0.0, 0.2194], ["Si", 0.1667, 0.3333, 0.2194], ["Si", 0.3333, 0.6667, 0.2194], ["Si", 0.3333, 0.1667, 0.2194], ["Si", 0.5, 0.5, 0.2194], ["Si", 0.6667, 0.8333, 0.2194], ["Si", 0.5, 1.0, 0.2194], ["Si", 0.6667, 0.3333, 0.2194], ["Si", 0.8333, 0.6667, 0.2194], ["Si", 0.8333, 0.1667, 0.2194], ["C", 0.1667, 0.6667, 0.2331], ["C", 0.3333, 0.0, 0.2331], ["C", 0.1667, 0.1667, 0.2331], ["C", 0.3333, 0.5, 0.2331], ["C", 0.5, 0.8333, 0.2331], ["C", 0.5, 0.3333, 0.2331], ["C", 0.6667, 0.6667, 0.2331], ["C", 0.8333, 0.0, 0.2331], ["C", 0.6667, 0.1667, 0.2331], ["C", 0.8333, 0.5, 0.2331], ["C", 0.0, 0.8333, 0.2331], ["C", 0.0, 0.3333, 0.2331], ["H", 0.1667, 0.6667, 0.2564], ["H", 0.3333, 0.0, 0.2564], ["H", 0.1667, 0.1667, 0.2564], ["H", 0.3333, 0.5, 0.2564], ["H", 0.5, 0.8333, 0.2564], ["H", 0.5, 0.3333, 0.2564], ["H", 0.6667, 0.6667, 0.2564], ["H", 0.8333, 0.0, 0.2564], ["H", 0.6667, 0.1667, 0.2564], ["H", 0.8333, 0.5, 0.2564], ["H", 0.0, 0.8333, 0.2564], ["H", 0.0, 0.3333, 0.2564], ["N", 0.0913, 0.2347, 0.8361], ["Si", 0.604, 0.8025, 0.8906], ["N", 0.0067, 0.7329, 0.7811], ["Al", 0.6548, 0.0553, 0.8752], ["Si", 0.0817, 0.1575, 0.7302], ["O", 0.5287, 0.7079, 0.9186], ["O", 0.5904, 0.9941, 0.8056], ["N", 0.9439, 0.6612, 0.7196], ["N", 0.8364, 0.6684, 0.9655], ["N", 0.8161, 0.409, 0.9178], ["Si", 0.1382, 0.3104, 0.9229], ["Al", 0.4787, 0.6656, 0.6475], ["N", 0.8101, 0.6904, 0.6319], ["O", 0.5832, 0.24, 0.7973], ["Si", 0.0301, 0.1412, 0.6593], ["Si", 0.6358, 0.8648, 0.8036], ["Si", 0.0702, 0.5415, 0.8276], ["N", 0.5792, 0.0302, 0.6867], ["Si", 0.6099, 0.9994, 0.7215], ["N", 0.7572, 0.976, 0.9046], ["O", 0.3923, 0.3333, 0.6821], ["N", 0.4824, 0.4823, 0.9624], ["N", 0.8292, 0.1744, 0.96], ["O", 0.852, 0.0248, 0.6649], ["Si", 0.5401, 0.608, 0.84], ["Si", 0.6658, 0.345, 0.8945], ["Al", 0.1464, 0.0933, 0.8468], ["N", 0.3076, 0.1954, 0.8704], ["O", 0.7104, 0.381, 0.6357], ["N", 0.6645, 0.8257, 0.7684], ["Si", 0.8177, 0.6927, 0.7031], ["Si", 0.4936, 0.5089, 0.6998], ["Si", 0.1869, 0.6798, 0.6457], ["O", 0.2788, 0.7664, 0.6758], ["Si", 0.869, 0.3782, 0.652], ["Si", 0.9325, 0.9851, 0.9024], ["N", 0.5763, 0.168, 0.8848], ["Si", 0.4865, 0.3354, 0.9487], ["O", 0.8774, 0.4089, 0.687], ["N", 0.661, 0.7247, 0.8659], ["N", 0.4199, 0.5952, 0.6827], ["Al", 0.3209, 0.8231, 0.8912], ["Si", 0.3433, 0.3389, 0.6472], ["O", 0.5037, 0.001, 0.6339], ["Si", 0.8946, 0.3244, 0.9396], ["N", 0.2846, 0.9655, 0.9023], ["O", 0.2583, 0.2006, 0.7356], ["Si", 0.6423, 0.1385, 0.7845], ["N", 0.4544, 0.5198, 0.7362], ["N", 0.8371, 0.2044, 0.7876], ["N", 0.3245, 0.1782, 0.9611], ["N", 0.4981, 0.8703, 0.8782], ["N", 0.1912, 0.5003, 0.8097], ["N", 0.7285, 0.763, 0.722], ["O", 0.7138, 0.4935, 0.7707], ["Al", 0.9945, 0.51, 0.8949], ["N", 0.629, 0.5354, 0.823], ["Si", 0.3175, 0.6889, 0.8086], ["N", 0.1447, 0.6765, 0.9114], ["Al", 0.6752, 0.5247, 0.6494], ["Al", 0.3232, 0.6689, 0.7027], ["O", 0.9817, 0.991, 0.7445], ["Si", 0.8611, 0.8259, 0.9521], ["N", 0.8284, 0.2134, 0.637], ["Al", 0.1175, 0.8457, 0.923], ["O", 0.1567, 0.9799, 0.8205], ["N", 0.1553, 0.8011, 0.961], ["N", 0.303, 0.4214, 0.9116], ["Al", 0.8854, 0.1245, 0.8201], ["O", 0.536, 0.9823, 0.9615], ["Al", 0.6916, 0.9875, 0.9449], ["N", 0.0206, 0.5192, 0.6361], ["O", 0.8186, 0.1593, 0.8546], ["N", 0.986, 0.4891, 0.9614], ["N", 0.3238, 0.6662, 0.6302], ["N", 0.0054, 0.3369, 0.9105], ["Si", 0.1589, 0.6518, 0.949], ["N", 0.0198, 0.9928, 0.6356], ["Al", 0.3025, 0.3672, 0.758], ["N", 0.6637, 0.545, 0.6879], ["N", 0.5654, 0.0663, 0.7509], ["Si", 0.0766, 0.8038, 0.8171], ["Al", 0.2712, 0.1564, 0.6987], ["Si", 0.9757, 0.5192, 0.7161], ["Al", 0.5567, 0.3953, 0.7954], ["Si", 0.1478, 0.126, 0.9524], ["N", 0.6378, 0.3404, 0.9637], ["N", 0.0942, 0.2948, 0.7507], ["N", 0.3542, 0.3591, 0.7948], ["N", 0.0847, 0.1332, 0.9183], ["O", 0.1394, 0.5553, 0.7103], ["N", 0.0227, 0.4655, 0.8597], ["Si", 0.3718, 0.3678, 0.8833], ["Si", 0.881, 0.5494, 0.7764], ["O", 0.9051, 0.4948, 0.8107], ["N", 0.1664, 0.2989, 0.6384], ["N", 0.8009, 0.9314, 0.8188], ["N", 0.1494, 0.8129, 0.6338], ["N", 0.9307, 0.8258, 0.6781], ["Si", 0.8358, 0.853, 0.6497], ["Al", 0.6862, 0.0312, 0.6555], ["O", 0.7808, 0.0379, 0.7263], ["N", 0.0127, 0.9809, 0.9679], ["N", 0.9337, 0.8408, 0.918], ["N", 0.2945, 0.6242, 0.9611], ["Al", 0.3889, 0.8929, 0.7528], ["Al", 0.793, 0.5523, 0.8375], ["Si", 0.8025, 0.9131, 0.7433], ["N", 0.1889, 0.7269, 0.8265], ["N", 0.2574, 0.0123, 0.6766], ["Al", 0.9959, 0.2902, 0.8659], ["O", 0.9754, 0.9888, 0.868], ["N", 0.4862, 0.7126, 0.8182], ["O", 0.3335, 0.7564, 0.7771], ["Al", 0.838, 0.8309, 0.8462], ["N", 0.9354, 0.4512, 0.7518], ["N", 0.4746, 0.8045, 0.7263], ["Al", 0.4009, 0.966, 0.6695], ["Si", 0.0981, 0.903, 0.6595], ["Si", 0.9632, 0.3199, 0.765], ["N", 0.3751, 0.4676, 0.8531], ["Si", 0.5601, 0.7086, 0.7408], ["Al", 0.0708, 0.8045, 0.7457], ["Si", 0.4005, 0.1341, 0.8909], ["O", 0.3562, 0.207, 0.6313], ["O", 0.1466, 0.2894, 0.9621], ["O", 0.7488, 0.4598, 0.8698], ["N", 0.5022, 0.3343, 0.9092], ["Al", 0.8071, 0.5011, 0.9518], ["Si", 0.2574, 0.3855, 0.822], ["N", 0.7183, 0.848, 0.9629], ["N", 0.4917, 0.4967, 0.633], ["Al", 0.4083, 0.5691, 0.9393], ["N", 0.0984, 0.1611, 0.693], ["N", 0.9377, 0.7353, 0.841], ["O", 0.2483, 0.9051, 0.7372], ["N", 0.6602, 0.8351, 0.6366]]}, "definitions": "The barrier for holes is the channel's valence edge less the insulator's, and that for electrons is the insulator's conduction edge less the channel's. By our own rule, the glass's valence edge passes over one filled level for every 20 anions, which in oxides usually puts it 0.2 to 0.7 eV under the highest, and with nitrogen can put it further. Its conduction edge passes over up to as many empty levels that are spread over fewer than ten atoms.", "run_times": ["r²SCAN and HSE06 on the channel's crystal (8 atoms): 8 s on 16 vCPUs (Intel Xeon).", "melt, quench and vibrations of the glass with PET-MAD, 6 runs (133 atoms): 3,503 to 4,142 s each on 4 vCPUs (AMD EPYC).", "r²SCAN relaxation of the glass in the DFT code, 5 runs (133 atoms): 135 to 203 s each on 16 vCPUs (Intel Xeon).", "levels of the glass in the DFT code, once with HSE06 and twice with dielectric-dependent PBE0, 5 runs (133 atoms): 244 to 558 s each on 16 vCPUs (Intel Xeon).", "r²SCAN relaxation of the glass in the DFT code, with no result: 449 s on 16 vCPUs (Intel Xeon).", "melt and quench of the insulator on the channel with PET-MAD, 10 runs (305 atoms): 1,590 to 4,075 s each on 16 vCPUs (AMD EPYC).", "r²SCAN relaxation of the stack in the DFT code, 10 runs (401 atoms): 188 to 336 s each on 16 vCPUs (Intel Xeon)."]}